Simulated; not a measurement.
{"formula": "La7Ni16", "space_group": "I-42m", "property": "phonon-limited electrical resistivity", "method": {"name": "Harmonic phonons and their coupling to the electrons by linear response in r²SCAN, without spin–orbit coupling, and then the Boltzmann equation, whose result our own script scales to the converged plasma energy", "program": "dft", "known_error": "In our tests it gave 0.35 to 1.6 times the measured resistivities of 37 compounds, and typically 0.85 times."}, "notes": ["The mesh of phonons stands for a supercell 14 Å wide. The electrons' smearing of 0.4 eV, with which the phonons were calculated, can hide a weak charge-density wave. For the sums over the Fermi surface, the phonons and their coupling were interpolated onto a much denser mesh.", "The resistivity that is given without an axis is the inverse of the conductivity's mean over directions, the mean free path is a mean too, and the plasma energy a root mean square.", "In our tests on 20 superconductors, λ in r²SCAN was typically 1.5 times the value inferred from experiment."], "caution": "Some of these results are doubtful; see the notes after them.", "values": {"resistivity_300K_microohm_cm": 170, "resistivity_by_axis_300K_microohm_cm": {"a": 160, "c": 170}, "resistivity_rise_300K_percent_per_K": 0.35, "resistivity_77K_microohm_cm": 33, "resistivity_of_8nm_wire_along_best_of_three_axes_300K_microohm_cm": 190, "current_weighted_mean_free_path_300K_nm": 2.4, "drude_lifetime_300K_fs": 9.2, "electronic_thermal_conductivity_by_wiedemann_franz_300K_W_per_m_K": 4.4, "plasma_energy_eV": 1.8, "plasma_energy_by_axis_eV": {"a": 1.7, "c": 1.9}, "root_mean_square_fermi_speed_1e6_m_per_s": 0.18, "states_of_both_spins_at_fermi_level_per_eV_per_atom": 0.64, "electron_phonon_coupling_lambda": 0.42, "transport_electron_phonon_coupling": 0.43, "phonon_energy_below_which_half_of_the_transport_coupling_lies_meV": 11, "phonon_energy_below_which_half_of_the_resistivity_at_77K_lies_meV": 9.2}, "structure": {"cell": {"a": 7.272, "c": 14.36}, "sites": [["La", "2a", 0, 0, 0], ["La", "4d", 0, 0.5, 0.25], ["La", "8i", 0.1963, 0.1963, 0.3971], ["Ni", "8i", 0.1182, 0.1182, 0.1852], ["Ni", "8i", 0.1383, 0.1383, 0.6985], ["Ni", "16j", 0.1177, 0.3684, 0.0655]], "relaxed_in": "r²SCAN", "starting_structure": "a measured one from the Crystallography Open Database"}, "ground_state": {"method": "r²SCAN", "program": "dft", "energy_above_hull_meV_per_atom": 0, "magnetic_order": "none"}, "notes_on_the_results": {"notes": ["The density of states is averaged over much less than 0.1 eV, and a mean over that range differs from it.", "In μΩ cm, the resistivity is 1207 times the transport coupling, λ_tr, over the square of the plasma energy in eV, times 0.98 for how fully 300 K excites the phonons, and times 1.06 for the rest: the current favours the states that scatter least, and the bands change within kT of the Fermi level. The rise with temperature and the value at 77 K are by Ziman's formula, which at 77 K lay 10 to 80% above the full Boltzmann equation in our tests.", "The mean free path is so short that a real crystal's resistivity would begin to saturate, below the value given. The wire is a square one along a, the best of three directions at right angles, whose walls scatter every electron diffusely. Wires in other directions may differ: in our two tests on cubic metals, they gave up to 7% more in NiAl, and about twice as much in ReO₃.", "The mean free path isn't scaled to the converged plasma energy, and its convergence with the mesh for the Fermi surface wasn't checked. With an eighth of the points on the mesh for the Fermi surface, the resistivity comes out within 1%, and changes by up to 3% along single directions, and the wire's differs by under 1%. The full mesh's density of states is within 3% of the converged one. The phonons' own mesh wasn't refined. The phonons were calculated directly at none of the wavevectors that would double the primitive cell, so an instability there could be missed."]}, "run_times": {"this_property": ["r²SCAN single point (23 atoms, 32 k-points): 22 s on 4 vCPUs (AMD EPYC).", "r²SCAN single point (23 atoms, 245 k-points): 24 s on 16 vCPUs (AMD EPYC).", "r²SCAN relaxation (23 atoms, 5×5×5 k-mesh, 2 steps): 19 s on 16 vCPUs (AMD EPYC).", "r²SCAN DFPT electron–phonon coupling with its ground state, Boltzmann resistivity and Eliashberg equations (23 atoms, 72 k-points, 9-point q-mesh, 1,944-point fine k- and q-mesh): 1.9 h on 60 vCPUs (Intel Xeon).", "Together these used 113 vCPU-hours."]}}